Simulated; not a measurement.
{"formula": "Ti3VPd", "space_group": "Ima2", "property": "a calculation that gave no result", "of": {"calculation": "magnetocrystalline anisotropy", "settings": {"functional": "r2SCAN", "self-consistent": false}}, "method": {"name": "magnetocrystalline anisotropy, for the crystal as relaxed in r²SCAN", "program": "dft"}, "notes": ["The remaining notes are on the crystal's structure and ground state.", "r²SCAN can give a metal moments that are too large, or that the real one lacks, and can choose the wrong order."], "structure": {"cell": {"a": 4.705, "b": 12.959, "c": 5.288}, "sites": [["Ti", "4b", 0.25, 0.0652, 0], ["Ti", "4b", 0.25, 0.1989, 0.4905], ["Ti", "4b", 0.25, 0.6648, 0.6913], ["V", "4a", 0, 0, 0.4692], ["Pd", "4b", 0.25, 0.6401, 0.2327]], "relaxed_in": "r²SCAN", "starting_structure": "a calculated one from the Alexandria database"}, "ground_state": {"method": "r²SCAN", "program": "dft", "energy_above_hull_meV_per_atom": 75, "magnetic_order": "ferrimagnetic"}, "notes_on_the_results": {"notes": ["The anisotropy is not settled, since the spins' response to spin–orbit coupling comes out unstable. An unstable response may be the method's fault, or the calculated collinear order may be no minimum."]}, "run_times": {"this_calculation": ["r²SCAN single point with force-theorem magnetic anisotropy, stopped by an error, 3 runs (10 atoms, 243 k-points, spin-polarised): 79 s to 4.9 min each on 16 vCPUs (Intel Xeon), summing to 8.1 min."]}}